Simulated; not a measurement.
{"formula": "CsAgGeF6", "space_group": "P312", "property": "refractive index and optical absorption", "method": {"name": "r²SCAN by independent particles, moved to HSE06's gap, without excitons, local fields, phonons or spin–orbit coupling", "program": "dft", "known_error": "In our tests on 54 crystals with direct gaps over 1.2 eV, it missed the refractive index measured below the gap by 3% on average, while Abbe numbers were about a quarter too high, and absorption near the edge was often only half the measured."}, "notes": ["The onsets rest on HSE06's gap, which is too narrow in such halides, and leave out excitons, which lower a real edge and so take back part of that error. In our tests on five, that gap lay from 1.5 eV under the measured edge of absorption to 0.3 above it.", "The remaining notes are on the crystal's structure and ground state.", "r²SCAN puts Cu's and Ag's filled d levels too high, so such a compound's gap is typically 1 to 2 eV too narrow, and can close."], "caution": "Some of these results are doubtful; see the notes after them.", "values": {"refractive_index_at_long_wavelengths": 1.42, "electronic_permittivity": 2.01, "refractive_index_at_589_nm": 1.42, "refractive_index_at_589_nm_by_polarisation": {"across c": 1.43, "along c": 1.42}, "birefringence_at_long_wavelengths": 0.005, "birefringence_at_589_nm": 0.005, "abbe_number": 81, "onset_of_direct_absorption_at_1_per_μm_eV": 7.54, "onset_above_band_gap_eV": 2.46, "onset_of_direct_absorption_at_10_per_μm_eV": 8.43, "direct_absorption_at_589_nm_per_μm": 0, "efficiency_of_an_ideal_solar_cell_0.5_μm_thick_by_direct_absorption_percent": 0.0}, "structure": {"cell": {"a": 5.898, "c": 5.989}, "sites": [["Cs", "1a", 0, 0, 0], ["Ag", "1d", "1/3", "2/3", 0.5], ["Ge", "1f", "2/3", "1/3", 0.5], ["F", "6l", 0.4197, 0.0793, 0.6738]], "relaxed_in": "r²SCAN", "starting_structure": "a calculated one from the Alexandria database"}, "ground_state": {"method": "r²SCAN", "program": "dft", "energy_above_hull_meV_per_atom": 23, "magnetic_order": "none"}, "notes_on_the_results": {"notes": ["Every transition is moved up by 1.50 eV, which makes the least direct gap 5.08 eV, as in HSE06. That is also its band gap.", "The transition across r²SCAN's least direct gap, at Γ, is weak: its Kane energy 2|p|²/m is 0.02 eV, as a mean over polarisations (0.03 across c and 0.00 along c). That is summed over the 2 transitions within about 0.03 eV of the lowest. No transition at that point up to 3.0 eV higher has a mean Kane energy of 1 eV.", "Direct absorption that is under 1 per μm, but can still matter in a thick piece, begins at the least direct gap of 5.08 eV.", "Some polarisation reaches 1 per μm at 6.47 eV, but from 6.78 to 7.51 eV none does, and only at 7.63 eV do they all. By axis, it is first reached at 6.47 eV across c and 7.63 eV along c. In between, the strongest absorption falls back to 0.29 per μm, at 7.08 eV.", "Up to 12 eV, the mean ε₂, smoothed by 0.1 eV, has peaks of 1.1 at 9.3 eV and 1.3 at 11.0 eV.", "Spin–orbit coupling, which is left out, narrows the least direct gap by 0.13 eV, and may move the onsets by as much.", "A weaker band lies below the main absorption, and the onset at 1 per μm may be either's."]}, "run_times": {"this_property": ["HSE06 single point (9 atoms, 4×4×4 k-mesh): 16 s on 16 vCPUs (AMD EPYC).", "r²SCAN single point with independent-particle optics (9 atoms, 5×5×5 k-mesh, 78 bands, k·p interpolation between the k-points): 41 s on 4 vCPUs (Intel Xeon).", "r²SCAN single point with independent-particle optics (9 atoms, 5×5×5 k-mesh, 1 k-point for the optics, 19 empty bands): 21 s on 4 vCPUs (Intel Xeon).", "Together these used 8.4 vCPU-minutes."]}}